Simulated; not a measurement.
{"formula": "Ba2GeSb4S10", "space_group": "P4_2/mbc", "property": "doping limits", "method": {"name": "r²SCAN+rVV10 supercells of the charged native defects, at one k-point, corrected for their size, and set against HSE06's band edges", "program": "VASP 6.6.1, with our DFT code for the band edges and the permittivity, and pydefect 0.10.1 for the correction", "known_error": "Where two crystals' limits differed by 0.75 eV or more, the one with the lower value had reached the higher measured carrier density in 26 of 26 p-type pairs, mostly against three oxides, and 36 of 47 n-type ones, and in wide gaps the limits can be too hopeful by 0.7 eV or more."}, "notes": ["A limit is the Fermi level at which the first of these native defects costs nothing, and says nothing of whether a dopant dissolves or is shallow.", "The remaining notes are on the crystal's structure and ground state.", "The gap in r²SCAN+rVV10 is typically 20 to 30% too narrow, by our tests."], "values": {"host_band_gap_eV": 1.85, "p_type_limit_above_valence_band_eV": 0.32, "n_type_limit_below_conduction_band_eV": 0.42, "growth_for_these_limits": "the best for each doping"}, "structure": {"cell": {"a": 11.393, "c": 13.569}, "sites": [["Ba", "8g", 0.2334, 0.7334, 0.25], ["Ge", "4b", 0, 0, 0.25], ["Sb", "8h", 0.039, 0.845, 0], ["Sb", "8h", 0.1309, 0.4126, 0], ["S", "8h", 0.2306, 0.7437, 0], ["S", "16i", 0.0192, 0.1531, 0.3492], ["S", "16i", 0.021, 0.3185, 0.1335]], "relaxed_in": "r²SCAN+rVV10", "starting_structure": "a measured one from the Crystallography Open Database"}, "ground_state": {"method": "r²SCAN+rVV10", "program": "our DFT code", "energy_above_hull_meV_per_atom": 0, "magnetic_order": "none"}, "notes_on_the_results": {"notes": ["The limits are from vacancies of Ba, Ge, Sb and S; the vacancy of a whole GeS₄ ion; interstitial Ba, Ge, Sb and S; the antisites S on Ba, S on Sb, S on Ge, Ba on S, Sb on Ba, Sb on Ge, Ge on Ba, Ge on Sb, Ba on Sb, Sb on S and Ge on S. Net charges are in brackets, with any spin. With its electrons paired, each is taken at its usual charges, or, if it has none, at growing charges of both signs, up to one that is too great for it, and beyond 4 only as far as its ions' full charges lead. Unpaired electrons are tried where one of those states has a level for them. A listed state needn't be the defect's stable one anywhere in the gap, and at a high charge may include carriers that the host traps beside it. No molecular ion was calculated as an interstitial. The supercell has 68 atoms, and its images lie 11.4 Å apart. There, at one mean-value k-point, away from Γ, VASP relaxed 107 defect structures with PBEsol, and then, with r²SCAN+rVV10, each defect's best at each charge that it held. A relaxation stops, often at its first step in the second functional, once it is predicted to gain under 4 meV more in the first or 8 meV in the second, and that gain is counted. One that runs out of steps may have up to 50 meV left. The size correction (after Kumagai and Oba) uses a static permittivity of 18 to 26 by axis.", "Aligned by the mean electrostatic potential, HSE06's valence-band top lies 0.27 eV below r²SCAN+rVV10's, and its conduction-band bottom 0.18 eV above r²SCAN+rVV10's, whose gap is 1.41 eV with the supercell's settings. These values leave out spin–orbit coupling, which hardly changes the ground state's gap. The chemical potentials are bounded by the crystal's competing phases, calculated in our DFT code with r²SCAN+rVV10 at 0 K. Any lower form of its own formula is ignored.", "p-type limit: 0.32 eV, counted from the valence-band top into the gap. With the Fermi level there, Sb on Ba (+) costs nothing. This is in the growth that favours p-type doping most, with chemical potentials, counted from the elements at 0 K, of −5.41 eV for Ba, −1.35 eV for Ge, −0.85 eV for Sb and 0.00 eV for S, in equilibrium with elemental S, solid BaSb₂S₄ from the Materials Project and solid Ba₂GeS₄ (structure by analogy). The limit depends on how stable solid Ba₂GeS₄ really is, for which only a predicted structure was used.", "In that growth, with the Fermi level at the valence-band top, the formation energies, in the order in which the donors would pin it, are −0.32 eV for Sb on Ba (+), −1.22 eV for interstitial Ge (4+), −0.15 eV for Sb on Ge (+), −0.33 eV for interstitial Sb (3+), −0.29 eV for interstitial Ge (3+, spin 1/2), −0.40 eV for interstitial Sb (5+), −0.08 eV for S on Sb (+), −0.12 eV for interstitial Sb (4+, spin 1/2), 0.16 eV for the S vacancy (2+), 0.30 eV for interstitial Ge (2+), 0.41 eV for S on Ge (2+), 0.95 eV for the GeS₄ vacancy (4+), 1.02 eV for Ba on S (4+), 0.73 eV for interstitial Sb (2+, spin 1/2), 1.41 eV for Ba on S (3+, spin 1/2), 1.06 eV for interstitial Ba (2+), 0.78 eV for Ge on Sb (+), 1.67 eV for S on Ba (2+), 0.84 eV for the S vacancy (+, spin 1/2), 1.89 eV for Ba on S (2+), 1.36 eV for S on Ge (+, spin 1/2) and 1.46 eV for S on Ba (+, spin 1/2). Where a defect costs more at a greater charge, by these energies it never takes that charge with the Fermi level in the gap. Sb on Ba (+) has 6 S at 2.50 to 3.49 Å, where Ba had 10 S at 3.26 to 3.43 Å (of which 4 S are now 4.01 to 4.25 Å away), and lies 1.1 Å off the site.", "n-type limit: 0.42 eV, counted from the conduction-band bottom into the gap. With the Fermi level there, the Ge vacancy (4−) and Ge on Sb (−) cost nothing. This is in the growth that favours n-type doping most, with chemical potentials, counted from the elements at 0 K, of −4.99 eV for Ba, −0.27 eV for Ge, 0.00 eV for Sb and −0.53 eV for S, in equilibrium with elemental Sb and solid Sb₂S₃ from the Materials Project.", "In that growth, with the Fermi level at the conduction-band bottom, the formation energies, in the order in which the acceptors would pin it, are −1.67 eV for the Ge vacancy (4−), −0.42 eV for Ge on Sb (−), −0.76 eV for the Sb vacancy (3−), −0.43 eV for the Ba vacancy (2−), 0.05 eV for the S vacancy (2−), 0.60 eV for S on Ba (3−, spin 1/2), 0.20 eV for Ba on Sb (−), 0.41 eV for the Sb vacancy (2−, spin 1/2), 1.15 eV for S on Ba (4−), 0.63 eV for S on Ba (2−), 1.55 eV for Ba on S (4−), 0.89 eV for interstitial S (2−), 0.64 eV for Sb on Ge (−), 1.32 eV for Ge on S (2−), 0.70 eV for Sb on S (−), 2.24 eV for Ba on S (3−, spin 1/2), 2.60 eV for Ba on S (2−), 1.84 eV for Ge on S (−, spin 1/2) and 3.23 eV for Ba on S (−, spin 1/2). Where a defect costs more at a greater charge, by these energies it never takes that charge with the Fermi level in the gap. Around the Ge vacancy (4−), its 4 nearest S (at first 2.21 Å away) move about 0.3 Å outwards.", "S on Ba (4+), S on Ba (3+), Sb on Ba (3+), Sb on Ba (2+), Ge on Ba (2+) and Ge on Ba (+) are left out, since each doesn't hold that charge here, and takes electrons from the valence band or from distant atoms. The S vacancy (−) and interstitial S (−) are left out, since each doesn't hold that charge here, and gives electrons to the conduction band or to distant atoms. Whether a defect holds a charge was tested only in PBEsol or r²SCAN, so a state that is left out might be held with the Fermi level between r²SCAN's band edge and HSE06's. A hole or an electron in a wide orbital that is made of a band's own states is taken to move with that band's edge from r²SCAN to HSE06. The formation energies above include that change, which is 0.27 eV for interstitial Sb (4+, spin 1/2), 0.53 eV for S on Ba (2+) and 0.27 eV for S on Ba (+, spin 1/2)."]}, "run_times": {"this_property": ["Our DFT code, r²SCAN single point, 2 runs (68 atoms): 13 s (8 k-points) and 27 s (36 k-points) on 16 vCPUs (AMD EPYC).", "Our DFT code, r²SCAN single point with band energies, 3 runs (68 atoms): from 19 s (8 k-points, bands at 3 k-points) to 44 s (8 k-points, bands at 21 k-points) on 16 vCPUs (AMD EPYC), summing to 94 s.", "Our DFT code, HSE06 single point (68 atoms, 2 k-points): 6.5 min on 32 vCPUs (AMD EPYC).", "Our DFT code, r²SCAN DFPT Γ-point phonons, permittivity and Born charges with their ground state (68 atoms, 3×3×3 k-mesh, further k-points of its own for the field's response): 12 min on 16 vCPUs (AMD EPYC).", "pydefect, finite-size charge corrections, 148 runs: 2 to 5 s each on 4 vCPUs, summing to 6.3 min.", "Its runs, timed or not, include those on the perfect crystal, and any on an element, but not those behind its hull of competing phases."]}}